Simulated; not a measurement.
{"formula": "C4H10ClNO", "space_group": "P-1", "property": "refractive index and optical absorption", "method": {"name": "r²SCAN+rVV10 by independent particles, moved to HSE06's gap, without excitons, local fields, phonons or spin–orbit coupling", "program": "dft", "known_error": "In our tests on three crystals of molecules or rare-gas atoms the refractive index was 6 to 9% too high, partly because their relaxed cells are denser than the measured ones."}, "notes": ["The onsets rest on HSE06's gap, which is too narrow in such crystals, and leave out excitons, which lower a real edge and so take back much of that error, or reverse it. In our two tests, that gap lay 0.3 and 0.4 eV above the measured edge of absorption.", "Coordinates of k are in the reciprocal axes of the conventional cell.", "The remaining notes are on the crystal's structure and ground state.", "In a crystal of molecules, the gap in r²SCAN+rVV10 was typically 35 to 45% narrower than by G₀W₀ in our tests."], "values": {"refractive_index_at_long_wavelengths": 1.59, "electronic_permittivity": 2.54, "refractive_index_at_589_nm": 1.61, "refractive_index_at_589_nm_by_polarisation": {"nearly perpendicular to the ac plane": 1.59, "at 48° from c": 1.61, "at 33° from a": 1.62}, "birefringence_at_long_wavelengths": 0.029, "birefringence_at_589_nm": 0.03, "abbe_number": 62, "onset_of_direct_absorption_at_1_per_μm_eV": 7.12, "onset_above_band_gap_eV": 0.21, "onset_of_direct_absorption_at_10_per_μm_eV": 7.3, "direct_absorption_at_589_nm_per_μm": 0, "efficiency_of_an_ideal_solar_cell_0.5_μm_thick_by_direct_absorption_percent": 0.0}, "structure": {"cell": {"a": 4.956, "b": 7.762, "c": 8.14, "alpha": 99.5, "beta": 104.37, "gamma": 93.8}, "sites": [["C", "2i", 0.0616, 0.3045, 0.3681], ["C", "2i", 0.0724, 0.1569, 0.2169], ["C", "2i", 0.0858, 0.4373, 0.2517], ["C", "2i", 0.2334, 0.8346, 0.4992], ["H", "2i", 0.0825, 0.4785, 0.7681], ["H", "2i", 0.0535, 0.826, 0.387], ["H", "2i", 0.1051, 0.9455, 0.8257], ["H", "2i", 0.149, 0.7246, 0.9872], ["H", "2i", 0.232, 0.3181, 0.4858], ["H", "2i", 0.202, 0.2898, 0.0307], ["H", "2i", 0.2903, 0.5124, 0.2801], ["H", "2i", 0.2707, 0.1008, 0.2287], ["H", "2i", 0.2591, 0.9635, 0.5834], ["H", "2i", 0.4199, 0.8174, 0.4534], ["O", "2i", 0.1983, 0.6971, 0.5911], ["N", "2i", 0.05, 0.2895, 0.0992], ["Cl", "2i", 0.453, 0.2407, 0.8637]], "relaxed_in": "r²SCAN+rVV10", "starting_structure": "a measured one from the Crystallography Open Database"}, "ground_state": {"method": "r²SCAN+rVV10", "program": "dft", "energy_above_hull_meV_per_atom": 217, "magnetic_order": "none"}, "notes_on_the_results": {"notes": ["Every transition is moved up by 1.12 eV, which makes the least direct gap 7.06 eV, as in HSE06. The band gap in HSE06 is 6.90 eV, and without phonons nothing is absorbed between the two.", "The transition across r²SCAN+rVV10's least direct gap, at a point near k = (0.11, −0.34, 0.25), is weak: its Kane energy 2|p|²/m is 0.11 eV, as a mean over polarisations. The first transition at that point whose mean Kane energy is 1 eV or more lies 0.52 eV higher.", "Some polarisation reaches 1 per μm at 7.07 eV, and at 7.20 eV all of them do, a spread of 0.12 eV. The first polarisation lies at 29° from b and the last at 26° from a, 81° apart.", "Up to 14 eV, the mean ε₂, smoothed by 0.1 eV, has peaks of 1.4 at 8.1 eV and 2.4 at 10.0 eV.", "The remaining notes are on the crystal's structure and ground state.", "Its volume ends 5% smaller than in the measured structure from which it began. The calculation leaves out thermal and zero-point expansion.", "Another structure of this formula, a measured one (COD 2102701) in space group P2_1/c, made of separate Cl and C₄H₁₀ON groups whose atoms are bonded differently, lies 58 meV per atom below the crystal."]}, "run_times": {"this_property": ["HSE06 single point with band energies (34 atoms, 20 k-points, bands at 9 k-points): 18 s on 16 vCPUs (AMD EPYC).", "r²SCAN+rVV10 single point with independent-particle optics (34 atoms, 60 k-points, 30-point k-mesh for the optics, 125 bands, k·p interpolation between the k-points): 19 s on 16 vCPUs (AMD EPYC).", "r²SCAN+rVV10 single point with independent-particle optics (34 atoms, 60 k-points, 1 k-point for the optics, 57 empty bands): 13 s on 16 vCPUs (AMD EPYC).", "Together these used 13 vCPU-minutes."]}}